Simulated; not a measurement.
{"formula": "Cs4Nb3Si4O17", "space_group": "C2/m", "property": "electric field gradients and quadrupole couplings", "method": {"name": "r²SCAN", "program": "dft", "known_error": "In our tests on 74 crystals, none a known magnet or with a U, 83 quadrupole couplings lay typically 10% from the measured ones, but small ones can be far off, and in four salts with nearly degenerate d orbitals Fe's Mössbauer splittings were mostly 1.6 to 3 times too large."}, "notes": ["The gradients are for atoms at rest. Vzz is the tensor's principal value of largest size. A coupling is the size of eQVzz/h, for the isotope's tabulated quadrupole moment Q (Stone, IAEA, INDC(NDS)-0833, 2021). A site's number counts its element's sites in the structure's order.", "The gradients are those of the magnetic state, whose order, uneven filling of the orbitals or slight distortion can give a site a gradient or an asymmetry that the structure's symmetry forbids. Where it makes a site's atoms differ, the largest is given. An NQR line leaves out the hyperfine field of that order, which would split it.", "The remaining notes are on the crystal's structure and ground state.", "r²SCAN can choose the wrong magnetic order, or give one to a crystal that really has none."], "caution": "Some of these results are doubtful; see the notes after them.", "structure": {"cell": {"a": 11.019, "b": 7.364, "c": 11.226, "beta": 106.72}, "sites": [["Cs", "4i", 0.3242, 0, 0.482], ["Cs", "4i", 0.3465, 0, 0.0715], ["Nb", "2a", 0, 0, 0], ["Nb", "4i", 0.0503, 0, 0.6831], ["Si", "8j", 0.1568, 0.2906, 0.2319], ["O", "2c", 0, 0, 0.5], ["O", "4i", 0.0822, 0, 0.8696], ["O", "4i", 0.3958, 0, 0.7885], ["O", "8j", 0.0854, 0.1916, 0.3221], ["O", "8j", 0.1204, 0.1926, 0.0971], ["O", "8j", 0.1914, 0.1916, 0.7023]], "relaxed_in": "r²SCAN", "starting_structure": "a guess, made by putting other elements into another crystal's structure, and relaxing or resizing it with learned potentials"}, "values": {"sites": {"Cs1": {"Vzz_1e21_V_per_m2": 10.3, "asymmetry": 0.13, "isotope": "133Cs", "quadrupole_coupling_size_MHz": 0.856, "highest_NQR_line_MHz": 0.183}, "Cs2": {"Vzz_1e21_V_per_m2": -9.84, "asymmetry": 0.47, "isotope": "133Cs", "quadrupole_coupling_size_MHz": 0.816, "highest_NQR_line_MHz": 0.171}, "Nb1": {"Vzz_1e21_V_per_m2": -17.0, "asymmetry": 0.08, "Vzz_axis": "towards a neighbouring O", "isotope": "93Nb", "quadrupole_coupling_size_MHz": 132, "highest_NQR_line_MHz": 22.0}, "Nb2": {"Vzz_1e21_V_per_m2": -12.0, "asymmetry": 0.44, "Vzz_axis": "towards a neighbouring O", "isotope": "93Nb", "quadrupole_coupling_size_MHz": 92.9, "highest_NQR_line_MHz": 15.2}, "Si": {"Vzz_1e21_V_per_m2": 2.26, "asymmetry": 0.58}, "O1": {"Vzz_1e21_V_per_m2": -0.77, "asymmetry": 0.38, "isotope": "17O", "quadrupole_coupling_size_MHz": 0.474, "highest_NQR_line_MHz": 0.138}, "O2": {"Vzz_1e21_V_per_m2": 1.2, "asymmetry": 0.85, "isotope": "17O", "quadrupole_coupling_size_MHz": 0.744, "highest_NQR_line_MHz": 0.202}, "O3": {"Vzz_1e21_V_per_m2": 8.16, "asymmetry": 0.02, "isotope": "17O", "quadrupole_coupling_size_MHz": 5.05, "highest_NQR_line_MHz": 1.51}, "O4": {"Vzz_1e21_V_per_m2": 5.72, "asymmetry": 0.18, "isotope": "17O", "quadrupole_coupling_size_MHz": 3.54, "highest_NQR_line_MHz": 1.06}, "O5": {"Vzz_1e21_V_per_m2": 5.73, "asymmetry": 0.24, "isotope": "17O", "quadrupole_coupling_size_MHz": 3.55, "highest_NQR_line_MHz": 1.05}, "O6": {"Vzz_1e21_V_per_m2": 5.78, "asymmetry": 0.18, "isotope": "17O", "quadrupole_coupling_size_MHz": 3.58, "highest_NQR_line_MHz": 1.07}}}, "ground_state": {"method": "r²SCAN", "program": "dft", "energy_above_hull_meV_per_atom": 7, "magnetic_order": "ferromagnetic", "kind_of_order_is_decided_in_this_method": false}, "notes_on_the_results": {"notes": ["By Löwdin's projections, Nb1's d orbitals hold 2.98 electrons, and dxy + dx²−y² − (dxz + dyz)/2 − dz² is −0.19, with z along the axis of Vzz; Nb2's d orbitals hold 3.01 electrons, and dxy + dx²−y² − (dxz + dyz)/2 − dz² is −0.27, with z along the axis of Vzz. These counts move charge from anions to cations, so they compare only between sites with like neighbours, and to about 0.03 electron. A positive imbalance makes Vzz more positive, but uneven p orbitals, which aren't counted, often outweigh it.", "Where the asymmetry is near 1, Vzz's sign and axis say little.", "The remaining notes are on the crystal's structure and ground state.", "The crystal's relaxation began in space group Cm with 28 atoms in the primitive cell, and ended within 0.03 Å of the higher symmetry of space group C2/m.", "The magnetic order is undecided, since the lowest states are too close to rank with confidence.", "In r²SCAN, a gap as narrow as this crystal's is often half the real one, or less."]}, "run_times": {"this_property": ["r²SCAN single point with electric field gradients, 2 runs (28 atoms, spin-polarised): 2.3 min (120 k-points) and 5.0 min (256 k-points) on 16 vCPUs (Intel Xeon).", "r²SCAN single point (28 atoms, 240 k-points, spin-polarised): 5.9 min on 16 vCPUs (Intel Xeon).", "Together these used 3.5 vCPU-hours."]}}